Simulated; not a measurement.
{"formula": "HgZnS2", "space_group": "Pmn2_1", "property": "quasiparticle band gap", "method": {"name": "G₀W₀ from r²SCAN, without phonons or spin–orbit coupling, but for the values that name the coupling", "program": "dft", "known_error": "In our tests on 16 semiconductors with heavy atoms, none an oxide, G₀W₀ from r²SCAN missed the measured band gap by 0.2 eV on average without spin–orbit coupling, and by 0.13 with it."}, "notes": ["For the gap with spin–orbit coupling, each band edge is moved as the coupling moves it in r²SCAN.", "The DFT code gives the quasiparticle levels, and our own scripts extrapolate them in plane waves and k-points and interpolate them onto a denser mesh of k-points.", "Coordinates of k are in the reciprocal axes of the conventional cell."], "caution": "Some of these results are doubtful; see the notes after them.", "values": {"band_gap_eV": 1.53, "gap_type": "direct, or nearly so", "valence_top_at": "Γ", "conduction_bottom_at": "Γ", "least_direct_gap_eV": 1.53, "numerical_error_eV": 0.06, "quasiparticle_weight_at_valence_top": 0.75, "quasiparticle_weight_at_conduction_bottom": 0.79, "gap_between_the_same_states_in_r²SCAN_eV": 0.9, "gap_between_the_same_states_with_bare_exchange_eV": 6.8, "band_gap_with_spin_orbit_eV": 1.52, "least_direct_gap_with_spin_orbit_eV": 1.52}, "structure": {"cell": {"a": 3.959, "b": 8.032, "c": 5.66}, "sites": [["Hg", "2a", 0, 0.1402, 0], ["Zn", "2a", 0, 0.6165, 0.0062], ["S", "2a", 0, 0.3956, 0.7342], ["S", "2a", 0, 0.8606, 0.7869]], "relaxed_in": "r²SCAN", "starting_structure": "a calculated one from the Alexandria database"}, "ground_state": {"method": "r²SCAN", "program": "dft", "energy_above_hull_meV_per_atom": 31, "band_gap_eV": 0.87, "band_gap_with_spin_orbit_eV": 0.86, "magnetic_order": "none"}, "notes_on_the_results": {"notes": ["Other k-points, in another valley or along a flat band, lie so near an edge in energy that whether the gap is direct is too close to tell. Taken at face value, the valence band is about as high at the zone-boundary point k = (0, 0.5, 0) as at Γ.", "On 144 k-points, with the screening and the empty bands cut off at 100 eV, G₀W₀'s gap is an unconverged 1.42 eV. Extrapolating the mesh, from 72 and 144 points, changes that by +0.03 eV. Extrapolating the basis, by runs with harder PAW files and cutoffs of up to 260 eV on a coarser mesh, and by a remainder that is fitted to higher cutoffs in small cells, changes it by +0.08 eV. The numerical error is about ±0.06 eV, mostly from the basis.", "Spin–orbit coupling changes r²SCAN's gap by under 0.02 eV."]}, "run_times": {"this_property": ["G₀W₀@r²SCAN quasiparticle energies with their ground state, 5 runs (8 atoms): from 17 s (4 k-points, 453 bands, 100 eV screening cutoff) to 3.9 min (4 k-points, 1,765 bands, 260 eV screening cutoff) on 4 vCPUs (Intel Xeon), summing to 7.3 min.", "G₀W₀@r²SCAN quasiparticle energies with their ground state (8 atoms, 72 k-points, 453 bands, 100 eV screening cutoff): 2.0 min on 16 vCPUs (Intel Xeon).", "G₀W₀@r²SCAN quasiparticle energies with their ground state (8 atoms, 144 k-points, 453 bands, 100 eV screening cutoff): 1.9 min on 60 vCPUs (Intel Xeon).", "r²SCAN single point with band energies, 2 runs (8 atoms, 120 k-points): 24 s (bands at 48 k-points) and 24 s (bands at 1 k-point) on 4 vCPUs (Intel Xeon).", "r²SCAN+SOC single point with band energies (8 atoms, 90 k-points, with a search for the band edges over many further k-points): 18 s on 16 vCPUs (Intel Xeon).", "Together these used 3.1 vCPU-hours."]}}